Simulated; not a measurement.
{"material": "amorphous SiO₂/largely crystalline HfO₂ with an oxide layer of 50% Mo and 50% Pm", "family": "dipole layers between amorphous silica and largely crystalline hafnia", "design": {"dopant": "Mo", "codopant": "Pm", "share": 50}, "added_cations_1e14_per_cm2": {"Mo": 3.63, "Pm": 3.63}, "method": "Learned potentials made this structure. NEP89 quenched the two films, and PET-MAD relaxed them, and then, with every mass set to 25 u, melted the middle of the stack at 5000 K, held it at 3200 K for 4.5 ps, cooled it to 1400 K in 9 ps and then to 100 K, and relaxed it. r²SCAN in our DFT code at 500 eV (PAW, Γ point, dipole correction) then relaxed it for up to 12 steps, towards 0.12 eV/Å. Atoms tagged 0 stayed where the potentials put them, and those tagged 2 moved as one body. The undoped stacks' and crystalline oxides' values were calculated beforehand in our DFT code, with the same PAW files. A threshold shift is the vacuum step of a blank, which is the same stack with a layer of HfO₂, less this stack's. The learned potential is poor for open 4f shells, so it melted La in place of Pm, and only the DFT relaxation tells the two apart. There Pm is trivalent, with its 4f electrons held in the core, so their levels are left out of the gap.", "check_against_measurements": "This method missed its check: for six elements, differences between mean shifts were 0.32 V off, where 0.25 was allowed and predicting no change gives 0.44. That supports a large change's direction, and not its size. The other quantities are unchecked. No measured shift was compared for Mo. No measured shift was compared for Pm.", "limits": "There is no silicon channel, gate metal or fixed charge, and the layer was put at the interface by hand. The potentials have no explicit long-range electrostatics. PET-MAD's energies favour large dipoles more than r²SCAN's do, so it probably exaggerates differences between layers. The slab's free faces can set its gap. The melt's height is fixed by an assumed volume for each oxide, which the added thickness mostly repeats.", "note": "This is one small glass. Its step scatters from glass to glass by 0.6 to 1.2 V, depending on the layer, so only the mean of many is a prediction. A state's shares are as our DFT code divides it among the atoms, and another division would give other shares.", "caution": "Some of these results are doubtful; see the notes after them.", "zero_of_the_shifts": "The blank only adds HfO₂ to HfO₂, which should shift nothing, yet its vacuum step lies 0.26 ± 0.05 V from that of the stack with no layer, for an unknown cause. So the zero of these shifts is unsure by about that much, and those from the blank were mostly more negative than the measured ones.", "threshold_shift_of_all_cells_V": {"mean": -0.366, "standard_error": 0.074, "cells": 124, "mean_from_the_stack_with_no_layer": -0.095}, "r2SCAN": {"vacuum_step_hafnia_less_silica_eV": -2.45, "slab_gap_eV": 1.849, "highest_filled_state_shares": {"Si": 0.03, "O": 0.95, "Hf": 0.0, "Pm": 0.02, "Mo": 0.0}, "lowest_empty_state_shares": {"Si": 0.0, "O": 0.35, "Hf": 0.05, "Pm": 0.0, "Mo": 0.6}, "threshold_shift_V": 0.428, "largest_force_left_eV_per_angstrom": 0.617, "dopants": {"Mo": {"effective_coordination_number": 4.16, "oxygen_bond_angstrom": 1.803, "share_of_its_oxygens_on_Si": 0.05, "share_of_its_oxygens_on_Hf": 0.58}, "Pm": {"effective_coordination_number": 5.14, "oxygen_bond_angstrom": 2.372, "share_of_its_oxygens_on_Si": 0.39, "share_of_its_oxygens_on_Hf": 0.33}}, "Si_O_Si_bridges": 44, "oxygens_on_one_Si": 8, "O_O_bonds": 0}, "structure_from_the_learned_potentials": {"cell_angstrom": [10.5, 10.5, 30.0], "elements": "Si O Si O Si O Si Si O O O Si O Si O O O Si O O O O Si O Si O O O O Si O O O O O O Si Si Si Si Si O O O O O Si O O O O O O O O O Si O O O Si Si O O O Si O Si O O Si Si O O Hf Hf O O Hf O Hf O O O O Hf Hf O Hf O Hf O O Hf O O O O O Hf O Hf O O O O Hf O O O O Hf O O Hf O O Hf Hf O O Hf O Hf Hf O Hf O O O Hf O O O Hf O O O O O O Hf Hf O O O O O O Pm Mo Mo Mo Pm O O Pm O O O O O O O O O O Pm Mo O", "tags": "01010000111111011111110110011001001011101000011110000010000101001101001012122112212112211222111221112121111122121111221112221212122122122212122211111111111111111111111111", "positions_angstrom": [[3.743, 9.258, 7.242], [5.194, 4.051, 10.592], [0.996, 9.025, 6.401], [1.935, 0.075, 12.095], [5.669, 6.847, 7.408], [3.729, 0.395, 7.456], [1.188, 6.043, 6.081], [9.689, 3.949, 5.85], [9.107, 9.182, 12.633], [3.323, 8.3, 12.667], [0.927, 2.354, 11.078], [8.72, 1.274, 9.309], [1.537, 8.413, 10.609], [0.7, 3.977, 11.285], [6.398, 7.084, 8.833], [9.58, 6.89, 14.274], [8.942, 1.63, 12.722], [6.192, 4.705, 11.721], [0.394, 4.606, 9.817], [8.954, 10.477, 10.247], [5.255, 5.203, 12.931], [5.828, 1.592, 11.012], [3.985, 4.706, 6.203], [6.885, 9.978, 11.888], [2.02, 1.204, 10.889], [5.349, 4.508, 5.277], [6.988, 3.467, 7.11], [8.685, 2.589, 10.243], [6.688, 9.966, 16.157], [10.188, 5.199, 8.516], [9.614, 4.097, 7.477], [9.807, 4.069, 12.106], [8.946, 6.193, 8.8], [3.477, 3.138, 6.441], [1.879, 4.718, 12.057], [4.702, 2.614, 8.523], [5.988, 0.735, 12.39], [9.913, 8.365, 13.769], [4.801, 2.552, 10.171], [4.295, 1.884, 7.138], [8.665, 2.944, 11.857], [2.595, 9.152, 6.093], [4.532, 5.652, 7.453], [8.241, 4.316, 5.144], [0.747, 9.041, 8.011], [5.475, 8.259, 14.197], [1.894, 8.947, 12.098], [8.173, 8.068, 10.464], [0.927, 8.286, 13.171], [8.18, 1.117, 6.106], [0.695, 7.567, 5.734], [9.844, 1.242, 8.116], [0.072, 10.287, 5.912], [0.232, 5.026, 5.264], [1.841, 0.289, 9.561], [2.716, 5.594, 5.678], [6.854, 4.629, 5.959], [5.634, 1.477, 6.326], [7.288, 1.22, 8.517], [7.25, 3.613, 12.289], [9.772, 1.103, 6.464], [8.268, 9.439, 11.277], [5.046, 8.304, 6.906], [3.22, 8.6, 8.635], [7.152, 5.75, 10.908], [7.691, 6.718, 9.741], [6.85, 6.189, 6.469], [1.807, 9.203, 9.218], [0.929, 5.877, 7.692], [10.278, 2.436, 5.666], [4.213, 9.247, 13.674], [7.044, 1.832, 7.021], [7.166, 4.66, 15.773], [3.048, 3.047, 22.843], [3.047, 10.028, 16.962], [1.799, 6.539, 24.429], [5.902, 4.794, 24.853], [8.108, 2.332, 16.589], [3.015, 9.87, 20.732], [0.653, 4.79, 24.856], [1.8, 3.041, 24.429], [2.087, 6.707, 15.565], [8.297, 3.041, 22.843], [3.874, 1.286, 21.077], [1.096, 0.044, 20.128], [9.711, 8.289, 23.325], [7.049, 3.042, 24.43], [6.066, 3.28, 17.798], [5.11, 1.43, 18.944], [0.655, 8.29, 24.85], [4.462, 8.293, 23.325], [5.576, 10.043, 23.04], [4.24, 4.748, 21.233], [5.602, 4.547, 19.495], [9.274, 9.972, 19.232], [0.654, 1.292, 24.852], [8.296, 6.545, 22.843], [1.773, 4.991, 20.574], [9.813, 6.733, 19.145], [3.28, 6.336, 17.118], [3.096, 4.795, 24.801], [8.264, 6.51, 20.619], [0.325, 6.538, 23.04], [6.396, 1.413, 13.813], [4.222, 8.295, 21.223], [1.837, 8.082, 20.538], [7.861, 9.785, 20.681], [9.521, 8.278, 21.217], [0.327, 3.042, 23.039], [3.046, 10.041, 22.842], [1.054, 2.638, 19.916], [9.712, 4.79, 23.326], [1.423, 8.876, 17.731], [6.915, 5.012, 21.101], [2.831, 3.192, 20.768], [9.214, 3.012, 19.122], [8.346, 1.295, 24.801], [1.798, 10.04, 24.426], [0.268, 8.549, 19.428], [1.802, 0.916, 16.218], [7.46, 5.141, 18.759], [9.712, 1.292, 23.325], [5.904, 1.292, 24.855], [7.048, 6.542, 24.428], [8.079, 3.274, 20.801], [3.096, 8.292, 24.8], [3.169, 6.53, 20.681], [3.096, 1.294, 24.794], [7.059, 8.024, 20.372], [8.343, 4.793, 24.798], [4.462, 4.793, 23.326], [9.566, 4.785, 21.057], [8.347, 8.292, 24.801], [8.296, 10.043, 22.844], [0.309, 4.71, 19.091], [5.576, 3.042, 23.041], [3.047, 6.542, 22.843], [5.905, 8.295, 24.852], [4.471, 1.143, 16.991], [0.323, 10.041, 23.039], [3.496, 9.663, 15.038], [4.464, 1.292, 23.324], [7.05, 10.042, 24.43], [5.575, 6.544, 23.038], [7.204, 7.33, 16.449], [10.352, 1.184, 17.745], [3.926, 3.183, 19.157], [4.297, 6.142, 19.036], [1.365, 3.564, 17.407], [5.224, 2.934, 15.532], [7.917, 4.007, 17.16], [1.452, 2.638, 15.902], [5.988, 8.415, 15.994], [10.411, 7.028, 16.342], [6.492, 0.196, 19.64], [3.392, 2.022, 10.756], [8.686, 0.856, 14.742], [9.084, 1.324, 21.079], [4.432, 8.18, 17.009], [4.577, 0.007, 12.767], [10.46, 2.704, 15.04], [4.275, 5.075, 16.084], [6.28, 2.704, 20.237], [9.574, 4.834, 17.236], [2.768, 3.247, 14.854], [1.596, 6.012, 18.188], [9.854, 9.293, 15.113], [3.12, 5.68, 13.601], [10.289, 1.291, 19.421], [3.712, 10.272, 18.925]]}, "structure_after_r2SCAN": {"cell_angstrom": [10.5, 10.5, 30.0], "elements": "Si O Si O Si O Si Si O O O Si O Si O O O Si O O O O Si O Si O O O O Si O O O O O O Si Si Si Si Si O O O O O Si O O O O O O O O O Si O O O Si Si O O O Si O Si O O Si Si O O Hf Hf O O Hf O Hf O O O O Hf Hf O Hf O Hf O O Hf O O O O O Hf O Hf O O O O Hf O O O O Hf O O Hf O O Hf Hf O O Hf O Hf Hf O Hf O O O Hf O O O Hf O O O O O O Hf Hf O O O O O O Pm Mo Mo Mo Pm O O Pm O O O O O O O O O O Pm Mo O", "tags": "01010000111111011111110110011001001011101000011110000010000101001101001012122112212112211222111221112121111122121111221112221212122122122212122211111111111111111111111111", "positions_angstrom": [[3.743, 9.258, 7.242], [5.259, 4.022, 10.577], [0.996, 9.025, 6.401], [2.019, 0.038, 12.069], [5.669, 6.847, 7.408], [3.729, 0.395, 7.456], [1.188, 6.043, 6.081], [9.689, 3.949, 5.85], [9.363, 9.227, 12.457], [3.44, 8.197, 12.372], [0.988, 2.336, 11.068], [8.724, 1.298, 9.283], [1.464, 8.414, 10.563], [0.747, 3.96, 11.257], [6.398, 7.084, 8.833], [9.604, 6.894, 14.035], [8.983, 1.585, 12.646], [6.242, 4.673, 11.71], [0.398, 4.593, 9.808], [8.991, 10.488, 10.173], [5.311, 5.007, 13.005], [5.922, 1.552, 10.932], [3.985, 4.706, 6.203], [7.043, 9.974, 11.94], [2.085, 1.191, 10.877], [5.349, 4.508, 5.277], [6.988, 3.467, 7.11], [8.724, 2.614, 10.212], [7.055, 9.799, 15.736], [10.188, 5.199, 8.516], [9.614, 4.097, 7.477], [9.87, 4.041, 12.11], [8.946, 6.193, 8.8], [3.477, 3.138, 6.441], [1.941, 4.708, 11.993], [4.702, 2.614, 8.523], [6.09, 0.727, 12.321], [10.041, 8.361, 13.619], [4.855, 2.526, 10.152], [4.295, 1.884, 7.138], [8.731, 2.926, 11.829], [2.595, 9.152, 6.093], [4.532, 5.652, 7.453], [8.241, 4.316, 5.144], [0.747, 9.041, 8.011], [5.618, 8.154, 13.894], [1.968, 8.91, 12.011], [8.182, 8.067, 10.435], [1.107, 8.252, 13.172], [8.18, 1.117, 6.106], [0.695, 7.567, 5.734], [9.844, 1.242, 8.116], [0.072, 10.287, 5.912], [0.232, 5.026, 5.264], [1.888, 0.294, 9.545], [2.716, 5.594, 5.678], [6.854, 4.629, 5.959], [5.634, 1.477, 6.326], [7.288, 1.22, 8.517], [7.321, 3.602, 12.254], [9.772, 1.103, 6.464], [8.37, 9.445, 11.205], [5.046, 8.304, 6.906], [3.22, 8.6, 8.635], [7.126, 5.794, 10.934], [7.691, 6.711, 9.732], [6.85, 6.189, 6.469], [1.808, 9.213, 9.197], [0.929, 5.877, 7.692], [10.278, 2.436, 5.666], [4.345, 9.108, 13.402], [7.044, 1.832, 7.021], [7.394, 4.594, 15.237], [3.167, 2.957, 22.353], [3.305, 10.032, 16.564], [1.918, 6.449, 23.939], [6.022, 4.704, 24.363], [8.294, 2.287, 16.281], [3.226, 9.79, 20.264], [0.772, 4.7, 24.366], [1.919, 2.951, 23.939], [2.071, 6.524, 15.35], [8.416, 2.951, 22.353], [4.047, 1.198, 20.699], [1.29, -0.062, 19.631], [9.83, 8.199, 22.835], [7.168, 2.952, 23.94], [6.175, 3.338, 17.212], [5.4, 1.381, 18.304], [0.774, 8.2, 24.36], [4.581, 8.203, 22.835], [5.696, 9.953, 22.55], [4.383, 4.645, 20.722], [5.75, 4.481, 19.0], [9.508, 9.867, 18.746], [0.774, 1.202, 24.362], [8.416, 6.454, 22.353], [1.915, 4.793, 20.182], [9.985, 6.653, 18.652], [3.43, 6.498, 16.787], [3.215, 4.705, 24.311], [8.401, 6.446, 20.117], [0.444, 6.448, 22.55], [6.444, 1.464, 13.719], [4.378, 8.195, 20.71], [1.976, 8.05, 20.257], [8.049, 9.7, 20.156], [9.659, 8.183, 20.73], [0.446, 2.952, 22.549], [3.165, 9.951, 22.352], [1.28, 2.439, 19.47], [9.831, 4.7, 22.836], [1.747, 8.742, 17.345], [7.069, 4.932, 20.604], [3.048, 3.033, 20.282], [9.486, 2.952, 18.69], [8.466, 1.205, 24.311], [1.917, 9.95, 23.936], [0.522, 8.432, 19.014], [2.12, 1.014, 15.949], [7.663, 5.039, 18.299], [9.831, 1.202, 22.835], [6.023, 1.202, 24.365], [7.167, 6.452, 23.938], [8.251, 3.204, 20.301], [3.216, 8.202, 24.31], [3.236, 6.41, 20.146], [3.215, 1.203, 24.304], [7.225, 7.957, 19.824], [8.462, 4.703, 24.308], [4.581, 4.703, 22.836], [9.716, 4.734, 20.595], [8.466, 8.202, 24.311], [8.415, 9.953, 22.354], [0.502, 4.667, 18.725], [5.695, 2.952, 22.551], [3.166, 6.452, 22.353], [6.024, 8.204, 24.362], [4.789, 1.02, 16.409], [0.442, 9.951, 22.549], [3.497, 9.398, 14.712], [4.583, 1.202, 22.834], [7.169, 9.952, 23.94], [5.695, 6.454, 22.548], [7.425, 7.159, 16.133], [10.508, 1.1, 17.261], [4.138, 3.038, 18.657], [4.506, 6.084, 18.575], [1.551, 3.65, 17.118], [5.413, 3.188, 14.996], [8.115, 4.004, 16.67], [1.668, 2.696, 15.609], [6.263, 8.286, 15.65], [10.475, 6.986, 16.033], [6.752, 0.137, 19.07], [3.468, 2.001, 10.795], [8.814, 0.77, 14.619], [9.25, 1.229, 20.573], [4.715, 8.236, 16.689], [4.689, -0.056, 12.625], [10.68, 2.61, 14.754], [4.459, 5.363, 15.673], [6.509, 2.632, 19.659], [9.759, 4.822, 16.751], [2.972, 3.375, 14.583], [1.908, 6.129, 18.12], [9.953, 9.246, 14.987], [3.181, 5.715, 13.442], [10.47, 1.186, 18.948], [3.949, 10.342, 18.491]]}, "notes_on_the_results": {"known_limit": "Where our DFT code holds a lanthanide's 4f shell in the core, it uses pslibrary's PAW files with an added f projector. That projector was set by agreement with VASP, so a repeat in VASP isn't wholly independent. "}, "run_times": ["melt and quench of 2 cells with the learned potential PET-MAD, 64 runs (170 atoms): 2,472 to 7,018 s each on 4 vCPUs (AMD EPYC, Intel Xeon).", "r²SCAN relaxation in our DFT code, 126 runs (170 atoms): 130 to 1,284 s each on 16 vCPUs (AMD EPYC, Intel Xeon).", "HSE06 single point in our DFT code, 4 runs (170 atoms): 498 to 1,972 s each on 16 vCPUs (AMD EPYC, Intel Xeon)."]}